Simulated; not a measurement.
{"formula": "NiPSe3", "space_group": "C2/m", "property": "refractive index and optical absorption", "method": {"name": "r²SCAN+rVV10 by independent particles, moved to HSE06's gap, without excitons, local fields, phonons or spin–orbit coupling", "program": "dft", "known_error": "We have no test on magnets, and in our tests on 54 other crystals with direct gaps over 1.2 eV, it missed the refractive index measured below the gap by 3% on average."}, "notes": ["In a magnet one shift for all transitions is crude, and those within an ion's own shell, which colour many such crystals, are missing. Local fields would lower the index and the absorption most for light polarised perpendicular to its layers. In our tests on four layered semiconductors, that index less the one within the layers was 0.2 to 0.6 too high, so a large birefringence may be half the real one, and a small one many times too small or of the wrong sign.", "HSE06 can open a false gap in a magnetic chalcogenide, pnictide or intermetallic compound of V, Cr, Fe, Co or Ni that is really a metal, or make a real gap far too wide: in one of our tests three times the measured one.", "The onsets share the error of HSE06's gap. In our tests on 44 magnetic insulators of 3d metals, HSE06 missed the measured gap, mostly an edge of absorption, by 0.7 eV on average, and was usually too wide.", "The remaining notes are on the crystal's structure and ground state.", "Without a U, the gap in r²SCAN+rVV10 of a compound with moments on an open d shell can be several times too narrow.", "r²SCAN+rVV10 can choose the wrong magnetic order, or give one to a crystal that really has none."], "values": {"refractive_index_at_long_wavelengths": 2.96, "electronic_permittivity": 8.75, "refractive_index_at_589_nm": 3.43, "refractive_index_at_589_nm_by_polarisation": {"perpendicular to the ab plane": 2.74, "along b": 3.67, "along a": 3.78}, "birefringence_at_long_wavelengths": 0.665, "birefringence_at_589_nm": 1.04, "abbe_number": null, "onset_of_direct_absorption_at_1_per_μm_eV": 2.44, "onset_above_band_gap_eV": 0.02, "onset_of_direct_absorption_at_10_per_μm_eV": 2.57, "direct_absorption_at_589_nm_per_μm": 0, "efficiency_of_an_ideal_solar_cell_0.5_μm_thick_by_direct_absorption_percent": 13.6}, "structure": {"cell": {"a": 6.132, "b": 10.626, "c": 6.886, "beta": 106.75}, "sites": [["Ni", "4g", 0, 0.167, 0], ["P", "4i", 0.4456, 0, 0.8339], ["Se", "4i", 0.2284, 0, 0.2413], ["Se", "8j", 0.2465, 0.175, 0.7594]], "relaxed_in": "r²SCAN+rVV10", "starting_structure": "a calculated one from the Materials Project"}, "ground_state": {"method": "r²SCAN+rVV10", "program": "dft", "energy_above_hull_meV_per_atom": 0, "magnetic_order": "antiferromagnetic"}, "notes_on_the_results": {"notes": ["Every transition is moved up by 1.14 eV, which makes the least direct gap 2.42 eV, as in HSE06. That is also its band gap, to within 0.02 eV.", "The transition across r²SCAN+rVV10's least direct gap is weak: its Kane energy 2|p|²/m is 0.61 eV, as a mean over polarisations. The first transition at that point whose mean Kane energy is 1 eV or more lies 0.78 eV higher.", "Some polarisation reaches 1 per μm at 2.42 eV, and at 2.54 eV all of them do, a spread of 0.12 eV.", "Up to 9 eV, the mean ε₂, smoothed, has 5 peaks, of which the lowest in energy and the most prominent are 13 at 2.9 eV, 8.5 at 4.4 eV, 9.8 at 5.4 eV and 8.5 at 8.1 eV.", "The mean index rises by 1.0250 from 656 to 486 nm, for an Abbe number of 2.4, which doesn't count, since the crystal absorbs at or near those wavelengths.", "Sunlight (AM1.5G) offers 7.3 mA/cm² above the band gap of 2.42 eV, of which a film 500 nm thick on a mirror, with no reflection at its front, absorbs 7.0. With only the radiative loss of a perfect absorber with that gap, a film's efficiency would be 13.6%."]}, "run_times": {"this_property": ["HSE06 single point with band energies (20 atoms, 18 k-points, bands at 6 k-points, spin-polarised): 7.1 min on 16 vCPUs (AMD EPYC).", "r²SCAN+rVV10 single point with independent-particle optics, 2 runs (20 atoms, 90 k-points, spin-polarised): 36 s (1 k-point for the optics, 49 empty bands) and 33 min (101 empty bands) on 16 vCPUs (AMD EPYC).", "Together these used 11 vCPU-hours."]}}